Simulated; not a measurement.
{"formula": "AuAl2", "space_group": "Fm-3m", "property": "phonon-limited electrical resistivity", "method": {"name": "Harmonic phonons and their coupling to the electrons by linear response in r²SCAN, without spin–orbit coupling, and then the Boltzmann equation, whose result our own script scales to the converged plasma energy", "program": "dft", "known_error": "In our tests it gave 0.35 to 1.6 times the measured resistivities of 37 compounds, and typically 0.85 times."}, "notes": ["The mesh of phonons stands for a supercell 13 Å wide. The electrons' smearing of 0.4 eV, with which the phonons were calculated, can hide a weak charge-density wave.", "The wire is a square one, whose walls scatter every electron diffusely.", "Spin–orbit coupling is left out, which may matter with Au.", "In our tests on 20 superconductors, λ in r²SCAN was typically 1.5 times the value inferred from experiment."], "caution": "Some of these results are doubtful; see the notes after them.", "values": {"resistivity_300K_microohm_cm": 6.0, "resistivity_rise_300K_percent_per_K": 0.39, "resistivity_77K_microohm_cm": 0.74, "resistivity_of_8nm_wire_along_best_of_three_axes_300K_microohm_cm": 16, "current_weighted_mean_free_path_300K_nm": 18, "drude_lifetime_300K_fs": 14, "electronic_thermal_conductivity_by_wiedemann_franz_300K_W_per_m_K": 120, "plasma_energy_eV": 7.7, "root_mean_square_fermi_speed_1e6_m_per_s": 1.19, "states_of_both_spins_at_fermi_level_per_eV_per_atom": 0.29, "electron_phonon_coupling_lambda": 0.35, "transport_electron_phonon_coupling": 0.33, "phonon_energy_below_which_half_of_the_transport_coupling_lies_meV": 29}, "measured": ["The measured resistivity is 8 μΩ cm, at 295 K (quoted by Longo, thesis, 1968).", "A measured resistivity includes scattering by defects, and in a magnet by spins.", "Measured: resistivity 8 μΩ cm."], "structure": {"cell": {"a": 6.01}, "sites": [["Au", "4a", 0, 0, 0], ["Al", "8c", 0.25, 0.25, 0.25]], "relaxed_in": "r²SCAN", "starting_structure": "a measured one from the Crystallography Open Database"}, "ground_state": {"method": "r²SCAN", "program": "dft", "energy_above_hull_meV_per_atom": 0, "magnetic_order": "none"}, "notes_on_the_results": {"notes": ["In μΩ cm, the resistivity is 1207 times the transport coupling, λ_tr, over the square of the plasma energy in eV, times 0.92 for how fully 300 K excites the phonons, and times 0.99 for the rest: the current favours the states that scatter least, and the bands change within kT of the Fermi level. The rise with temperature and the value at 77 K are by Ziman's formula, which at 77 K lay 10 to 80% above the full Boltzmann equation in our tests.", "The mean free path isn't scaled to the converged plasma energy, and its convergence with the mesh for the Fermi surface wasn't checked. With an eighth of the points on the mesh for the Fermi surface, the resistivity comes out within 1%, and the wire's differs by under 1%. The full mesh's density of states is within 3% of the converged one. The phonons' own mesh wasn't refined. The phonons were calculated directly at none of the wavevectors that would double the primitive cell, so an instability there could be missed."]}, "run_times": {"this_property": ["r²SCAN single point (3 atoms, 6×6×6 k-mesh): 1 s on 4 vCPUs (AMD EPYC).", "r²SCAN relaxation, 2 runs (3 atoms, 2 steps): 3 s (16×16×16 k-mesh) and 4 s (9×9×9 k-mesh) on 4 vCPUs (AMD EPYC).", "r²SCAN DFPT electron–phonon coupling with its ground state, Boltzmann resistivity and Eliashberg equations (3 atoms, 9×9×9 k-mesh, 3×3×3 q-mesh, 24×24×24 fine k- and q-mesh): 2.6 min on 16 vCPUs (AMD EPYC).", "Together these used 42 vCPU-minutes."]}}